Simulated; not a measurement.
{"formula": "HgCdS2", "space_group": "P-4m2", "property": "piezoelectric response", "method": {"name": "r²SCAN+rVV10, from the Berry phases and stresses of strained cells, the Born charges and the vibrations at Γ, at 0 K, with the response to a field in r²SCAN", "program": "dft", "known_error": "In our tests of r²SCAN on three crystals like wurtzite, d₃₃ was 2 to 20% from the measured one, and a soft crystal's coefficients, or those whose electrons' and atoms' parts largely cancel, can be much further off."}, "notes": ["The coefficients are the independent ones of one domain, in Voigt's notation, with x along a and y in the plane of a and b. e is for a held strain, and d for a free crystal. Both change sign in the inverted crystal.", "The values leave out spin–orbit coupling.", "The remaining notes are on the crystal's structure and ground state.", "Without spin–orbit coupling, a narrow gap in r²SCAN+rVV10 of a compound of Sb, Te, Hg or Tl can be too wide as well as too narrow."], "structure": {"cell": {"a": 4.16, "c": 5.85}, "sites": [["Hg", "1a", 0, 0, 0], ["Cd", "1c", 0.5, 0.5, 0.5], ["S", "2g", 0, 0.5, 0.2533]], "relaxed_in": "r²SCAN+rVV10", "starting_structure": "a calculated one from the Open Quantum Materials Database"}, "values": {"largest_longitudinal_e_C_per_m2": 0.65, "largest_longitudinal_d_pC_per_N": 14.8, "largest_shear_d_pC_per_N": 28.2, "size_of_hydrostatic_d_pC_per_N": 0.0, "largest_longitudinal_g_mV_m_per_N": 101, "largest_thickness_coupling_k2_percent": 3.3, "largest_shear_thickness_coupling_k2_percent": 10.8, "largest_clamped_film_e31f_C_per_m2": 0.7, "largest_harvesting_figure_GPa": 3.6, "e_C_per_m2": {"e15": -0.61, "e31": -0.47}, "d_pC_per_N": {"d15": -28.2, "d31": -10.3}, "elastic_constants_GPa": {"C11": 88.3, "C12": 43.0, "C13": 57.5, "C33": 71.7, "C44": 21.5, "C66": 7.7}}, "ground_state": {"method": "r²SCAN+rVV10", "program": "dft", "energy_above_hull_meV_per_atom": 26, "magnetic_order": "none"}, "notes_on_the_results": {"notes": ["The longitudinal e is largest in size along (x, y, z) = (0.82, 0.00, 0.58), at −0.65 C/m². Of that, +0.88 comes from the electrons with the atoms held, and −1.53 from the atoms' shifts, to which the vibration at 201 cm⁻¹ (84% S and 10% Cd, by kinetic energy) gives −0.87.", "A plate's most nearly longitudinal thickness vibration has a coupling k² of up to 3.3%, with the plate's normal along (x, y, z) = (0.80, 0.00, 0.59). Along it, the static permittivity with the cell held is 14.9, and the stiffness against stretching is 92 GPa. A shear thickness vibration's k² is up to 10.8%, with the normal along a. Its motion is along (x, y, z) = (0.00, 0.00, 1.00), with an e of 0.61 C/m² in size and a stiffness at zero field of 21.5 GPa. The static permittivity along that normal is 16.0.", "In a film that its substrate holds in the plane, the transverse coefficient e₃₁,f, which is the charge on its faces for a stretch in the plane, is up to 0.70 C/m² in size, with the film's normal along (x, y, z) = (0.80, 0.00, 0.60). With that normal, e₃₁,f is +0.70 C/m² for a stretch along (x, y, z) = (−0.60, 0.00, 0.80), against +0.62 for one across that. Of the +0.70, −0.90 comes from the electrons with the atoms held, and +1.60 from the atoms' shifts, to which the vibration at 201 cm⁻¹ (84% S and 10% Cd, by kinetic energy) gives +1.19. The harvesting figure e₃₁,f²/ε is up to 3.6 GPa, with the normal along (x, y, z) = (0.80, 0.00, 0.61), where the film's relative permittivity is 15.4.", "In size, the largest longitudinal d is 14.8 pC/N, along (x, y, z) = (0.82, 0.00, 0.58). The largest voltage coefficient g of a plate with electrodes on its faces, which is d over the free crystal's permittivity, both along its normal, is 101 mV m/N, along (x, y, z) = (0.79, 0.00, 0.61). The largest shear coefficient of any cut is 28.2 pC/N in size, with the field along a, and the shear in a plane that contains the field. The crystal isn't polar, so an equal pressure on all sides gives no polarisation."]}, "run_times": {"this_property": ["r²SCAN+rVV10 finite-difference Γ-point phonons with their ground state (4 atoms, 392 k-points): 38 s on 16 vCPUs (AMD EPYC).", "r²SCAN DFPT permittivity and Born charges with their ground state (4 atoms, 392 k-points, further k-points of its own for the field's response): 48 s on 4 vCPUs (AMD EPYC).", "r²SCAN+rVV10 single point with Berry-phase polarisation, 5 runs (4 atoms, 968 k-points): 15 to 31 s each on 4 vCPUs (AMD EPYC), summing to 2.0 min.", "Together these used 21 vCPU-minutes."]}}